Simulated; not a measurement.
{"title": "Dissociative adsorption, on bare Al(111): SiH₄ dissociates at its bond to H", "sort": "dissociative adsorption", "process": "Steps of this sort occur in chemical vapour and atomic layer deposition. These molecules and this surface are one of many combinations that were calculated for comparison, and need not be a working process.", "equation": "SiH₄ → SiH₃* + H*", "notation": "A star marks what is bound to the surface.", "surface": "bare Al(111)", "molecules": ["SiH₄, silane"], "series": [{"series": "on several surfaces: SiH₄ dissociates at its bond to H", "what_changes": "the surface", "here": "bare Al(111)"}, {"series": "on bare Al(111): MH₄ dissociates at its bond to H", "what_changes": "the central atom M", "here": "Si"}, {"series": "on bare Al(111): SiL₄ dissociates at its bond to L", "what_changes": "the ligand L", "here": "H"}, {"series": "on bare Al(111): a precursor of Si dissociates at its bond to H", "what_changes": "the rest of the precursor", "here": "SiH₄"}, {"series": "on bare Al(111): SiH₄ loses one H after another, the first as it arrives from the gas", "what_changes": "the number of ligands already lost", "here": 0}], "method": {"slab": "The slab was cut from the bulk crystal, with 4 atomic layers. The lowest 2 are held at the bulk's places. The cell has r²SCAN+rVV10's own lattice constants. For this record DFT relaxed all but the 32 held atoms of the slab's 64 (Al₆₄), in a periodic cell of 11.28 by 11.28 Å at 120° (1.10 nm²) that is 25 Å high.", "dft": "Plane-wave PAW DFT in our DFT code, with a cutoff of 510 eV (around which the plane waves fade out), a 3×3 mesh of k-points centred on Γ, Gaussian smearing of 0.2 eV and a dipole correction. Each gas is one molecule in a box, at the same cutoff. Structures were converged on r²SCAN+rVV10's own forces, to 0.03 eV/Å unless a doubt says otherwise, by our optimiser, in which a learned potential only chooses the next point. Each energy is then a single point with a search for lower electronic states, magnetic ones included. The values in rev-vdW-DF2 and RPBE are such single points on r²SCAN+rVV10's structures, and not those methods' own minima or saddles. RPBE has no dispersion term, so can put a state that dispersion binds, as it does a large adsorbed molecule, far too high.", "search": "Paths were searched with the potential PET-MAD (PET-MAD-S 1.6, learned from r²SCAN without spin), with D3(BJ) added. From 6 choices of reacting atoms it relaxed 213 poses with the bonds half made, tried to climb from 32 of them to saddles, and drove the bonds from 20 other starts, and found 28 paths, repeats included. The choices were of these sorts: over one Al atom; with the molecule's Si brought to an Al atom bonded to nine Al, and its H to an Al atom bonded to nine Al; with only the ligand brought to an Al atom bonded to nine Al. A second learned potential made 149 further searches for saddles and relaxed 200 poses of the adsorbed gas. 8 of the lowest paths were then tried in DFT. The record gives one that runs downhill from the gas if there is one, and otherwise the lowest, preferring those without side reactions. Each saddle has a negative curvature in DFT, and was followed down on both sides. A lower path, or another reaction altogether, may exist. Any barrier between the gas and the path's start wasn't searched for in DFT.", "zero_point_terms": "They are harmonic, from the vibrations of 7 atoms at and around the reacting bonds, with all the others held. Each is for r²SCAN+rVV10's own states, and needn't suit a method whose value is between others.", "warnings": "The optimiser's points go through the program's interface for dynamics, which can warn of a trajectory's energy whenever the search jumps to an unrelated structure. A real change of electronic state at a given structure shows against its single point, and is then listed as a doubt."}, "known_errors": ["This sort of step missed our check against measurements. Against 10 barriers from the gas to the dissociation of H₂, CH₄ and NH₃ on elemental metals, derived from experiments, r²SCAN+rVV10 was off by 0.34 eV on average (55% of their mean size), and too low in 9. Of 24 differences over 0.3 eV between those cases, r²SCAN+rVV10 had the right sign in 24, and was off by 0.26 eV (35%) on average. Most of the references are for a rigid face, where ours relaxes. That of H₂ on Ru is on the way in from the gas, where ours is a later saddle. No precursor was checked.", "In 97 random steps of this kind, searched with one potential, a second search with twice the tries found a path more than 0.1 eV lower, or one with no barrier, in 16, where barriers averaged 0.9 eV. Three slower ones hadn't ended, and neither search can find a mechanism that wasn't among its routes.", "On our structures, mostly of non-metals, VASP's single points repeated 133 of r²SCAN+rVV10's barriers to 0.008 eV on average (1% of their mean size), and 159 reaction energies to 0.012 eV (1%). A finer k-mesh moved such values by under 0.01 eV on average (under 1%), and by 0.17 eV at most.", "Energies are electronic ones, extrapolated to no smearing, with no zero-point, thermal or entropy terms and no spin–orbit coupling. They hold for this slab and coverage, and the slab's size wasn't varied for this case."], "doubts": ["Some of these results are doubtful; see the notes after them."], "reacting_bonds": {"site_and_mechanism": "with the molecule's Si brought to an Al atom bonded to nine Al, and its H to an Al atom bonded to nine Al", "bonds_to_break": ["Si65–H67"], "pairs_that_the_search_drew_together": ["Si65–Al51", "H67–Al52"]}, "outcome": "One saddle was found on the path.", "values": [{"quantity": "barrier", "definition": "The energy of the saddle less that of the path's start.", "eV": {"r²SCAN+rVV10": 0.68, "rev-vdW-DF2": 0.72, "RPBE": 0.88}, "agreement": "The slab's 2 methods with dispersion span 0.04 eV, or 6% of r²SCAN+rVV10's value.", "zero_point_term_to_add_eV": {"r²SCAN+rVV10": -0.07}}, {"quantity": "saddle's energy from the gas", "definition": "The energy of the saddle less that of the reactants apart. It's negative where the saddle lies below the gas's level.", "eV": {"r²SCAN+rVV10": 0.5, "rev-vdW-DF2": 0.52, "RPBE": 0.96}, "agreement": "The slab's 2 methods with dispersion agree on the sign, and span 0.02 eV, or 4% of r²SCAN+rVV10's value. RPBE, without dispersion, has the same sign as r²SCAN+rVV10.", "zero_point_term_to_add_eV": {"r²SCAN+rVV10": -0.05}}, {"quantity": "reverse barrier", "definition": "The energy of the saddle less that of the path's end.", "eV": {"r²SCAN+rVV10": 0.32, "rev-vdW-DF2": 0.41, "RPBE": 0.4}, "agreement": "The slab's 2 methods with dispersion span 0.09 eV, or 28% of r²SCAN+rVV10's value.", "zero_point_term_to_add_eV": {"r²SCAN+rVV10": 0.0}}, {"quantity": "largest rise", "definition": "Each method's own largest rise from one state to a later one, between the reactants and the products, among the states that it calculated. In r²SCAN+rVV10 it's from the path's start to the saddle.", "eV": {"r²SCAN+rVV10": 0.68, "rev-vdW-DF2": 0.72, "RPBE": 0.96}, "agreement": "The slab's 2 methods with dispersion span 0.04 eV, or 6% of r²SCAN+rVV10's value.", "zero_point_term_to_add_eV": {"r²SCAN+rVV10": -0.07}}, {"quantity": "adsorption energy", "definition": "The energy of the path's start less that of the reactants apart. It's negative where the gas binds, before it reacts. Only places near the reacting sites were searched.", "eV": {"r²SCAN+rVV10": -0.19, "rev-vdW-DF2": -0.2, "RPBE": 0.08}, "agreement": "The slab's 2 methods with dispersion agree on the sign, and span 0.01 eV, or 5% of r²SCAN+rVV10's value. RPBE, without dispersion, has the opposite sign to r²SCAN+rVV10.", "zero_point_term_to_add_eV": {"r²SCAN+rVV10": 0.02}}, {"quantity": "reaction energy", "definition": "The energy of the path's end less that of the reactants apart. It's negative where the step releases energy. The product is the minimum in which this path ends, and may not be the lowest.", "eV": {"r²SCAN+rVV10": 0.17, "rev-vdW-DF2": 0.11, "RPBE": 0.57}, "agreement": "The slab's 2 methods with dispersion agree on the sign, and span 0.06 eV, or 35% of r²SCAN+rVV10's value. RPBE, without dispersion, has the same sign as r²SCAN+rVV10.", "zero_point_term_to_add_eV": {"r²SCAN+rVV10": -0.05}}], "rate_constants": {"about": "log₁₀ of rates in s⁻¹ over one saddle at one site, by harmonic transition-state theory. Each takes its method's energies, and r²SCAN+rVV10's quantum vibrations of the atoms that the zero-point terms cover, with those under 50 cm⁻¹ raised to that. The spread is that of the methods with dispersion. It isn't the whole error, since tunnelling, other paths, anharmonic motion and the other atoms' entropy are left out. None is given where a barrier is too low for the theory, or from a molecule that the method binds by under 3kT. They haven't been checked against measurements, and aren't rates of growth or etching.", "tables": [{"of": "From the gas over the saddle. It's for a free site and an ideal gas at 1 Torr, and holds while adsorbed molecules mostly desorb again. None is given where they would mostly fill the site.", "rates": [{"celsius": 100, "log10_per_second": {"r²SCAN+rVV10": -3.3, "rev-vdW-DF2": -3.6, "RPBE": -9.6}, "spread_in_decades": 0.3}, {"celsius": 200, "log10_per_second": {"r²SCAN+rVV10": -1.9, "rev-vdW-DF2": -2.2, "RPBE": -6.9}, "spread_in_decades": 0.3}, {"celsius": 300, "log10_per_second": {"r²SCAN+rVV10": -1.0, "rev-vdW-DF2": -1.2, "RPBE": -5.1}, "spread_in_decades": 0.2}, {"celsius": 400, "log10_per_second": {"r²SCAN+rVV10": -0.3, "rev-vdW-DF2": -0.5, "RPBE": -3.8}, "spread_in_decades": 0.2}]}, {"of": "From the path's start over the saddle. The molecule can desorb instead, so this doesn't rank gases by how readily they react.", "rates": [{"celsius": 100, "log10_per_second": {"r²SCAN+rVV10": 2.7, "rev-vdW-DF2": 2.3, "RPBE": null}, "spread_in_decades": 0.4}, {"celsius": 200, "log10_per_second": {"r²SCAN+rVV10": 4.5, "rev-vdW-DF2": 4.1, "RPBE": null}, "spread_in_decades": 0.4}, {"celsius": 300, "log10_per_second": {"r²SCAN+rVV10": 5.6, "rev-vdW-DF2": 5.3, "RPBE": null}, "spread_in_decades": 0.3}, {"celsius": 400, "log10_per_second": {"r²SCAN+rVV10": null, "rev-vdW-DF2": 6.1, "RPBE": null}}]}, {"of": "Backwards from the path's end over the saddle.", "rates": [{"celsius": 100, "log10_per_second": {"r²SCAN+rVV10": 7.7, "rev-vdW-DF2": 6.5, "RPBE": 6.7}, "spread_in_decades": 1.2}, {"celsius": 200, "log10_per_second": {"r²SCAN+rVV10": 8.6, "rev-vdW-DF2": 7.7, "RPBE": 7.8}, "spread_in_decades": 0.9}, {"celsius": 300, "log10_per_second": {"r²SCAN+rVV10": 9.2, "rev-vdW-DF2": 8.4, "RPBE": 8.6}, "spread_in_decades": 0.8}, {"celsius": 400, "log10_per_second": {"r²SCAN+rVV10": 9.6, "rev-vdW-DF2": 8.9, "RPBE": 9.1}, "spread_in_decades": 0.7}]}]}, "notes": ["Where two minima follow each other on the path, the saddle between them wasn't located. They can differ in conformation or in bonding.", "A separate search over sites and conformers found no product of this equation alone that lies more than 0.05 eV below this path's."], "states": {"about": "All of these are r²SCAN+rVV10's, unless a key names another method. An atom's number is its place in the cell, and a bonded neighbour is any atom within about 1.3 times the sum of the covalent radii, which at a saddle can be a mere contact. Energies count from the surface before the step, with any arriving gas far away. An imaginary wavenumber is from DFT's curvature along a direction that the optimiser's model gave, so its size is a lower limit. Stiff vibrations are the harmonic ones above 1300 cm⁻¹, of the atoms around the reacting bonds alone. Bader's charges are left out where their basins were doubtful, and on a slab with covalent bonds between like atoms, where their signs can mislead. Löwdin's are on another scale, and are too positive by the electrons that their orbitals miss, as their mean shows. Where a molecule has no bound empty level, its LUMO is a state of its box. The dipole is the whole cell's, and is positive where its positive end is on top.", "in_order": [{"state": "the surface before the step", "is": "a minimum", "bonded_neighbours_Å": {"Al51": "9 Al at 2.82 to 2.83", "Al52": "9 Al at 2.82 to 2.83"}, "loewdin_charges_e": {"Al51": 0.05, "Al52": 0.05, "mean of all atoms": 0.05}, "work_function_eV": 4.14, "dipole_e_Å": 0.0}, {"state": "the arriving gas", "is": "a molecule of SiH₄", "lengths_Å": {"Si65–H67": 1.48}, "stiff_vibrations_per_cm": [2237, 2242, 2242, 2244], "bonded_neighbours_Å": {"Si65": "H66 1.48, H68 1.48, H67 1.48, H69 1.48", "H67": "Si65 1.48"}, "bader_charges_e": {"Si65": 2.77, "H67": -0.69}, "loewdin_charges_e": {"Si65": 0.56, "H67": -0.08, "mean of all atoms": 0.05}, "homo_lumo_gap_eV": {"r²SCAN+rVV10": 8.81}}, {"state": "the path's start", "is": "a minimum", "energy_eV": -0.19, "lengths_Å": {"Si65–H67": 1.48, "Si65–Al51": 4.12, "H67–Al52": 3.96}, "stiff_vibrations_per_cm": [2215, 2220, 2221, 2228], "bonded_neighbours_Å": {"Al51": "9 Al at 2.82 to 2.83", "Al52": "9 Al at 2.82 to 2.83", "Si65": "H68 1.48, H67 1.48, H69 1.48, H66 1.48", "H67": "Si65 1.48"}, "loewdin_charges_e": {"Al51": 0.04, "Al52": 0.05, "Si65": 0.54, "H67": -0.09, "mean of all atoms": 0.05}, "work_function_eV": 4.07, "dipole_e_Å": 0.04}, {"state": "intermediate 1", "is": "a minimum", "energy_eV": 0.38, "lengths_Å": {"Si65–H67": 1.64, "Si65–Al51": 2.59, "H67–Al52": 1.83}, "other_bonds_since_the_reactants": "Al51–H66 and Al52–Si65 formed"}, {"state": "the saddle", "is": "a saddle", "energy_eV": 0.5, "lengths_Å": {"Si65–H67": 1.8, "Si65–Al51": 2.63, "H67–Al52": 1.68}, "imaginary_wavenumber_per_cm": 176, "stiff_vibrations_per_cm": [1567, 1889, 2155, 2171], "bonded_neighbours_Å": {"Al51": "Si65 2.63, 9 Al at 2.80 to 2.86", "Al52": "H67 1.68, Si65 2.82, 9 Al at 2.82 to 2.93", "Si65": "H69 1.49, H68 1.49, H66 1.53, H67 1.80, Al51 2.63, Al52 2.82", "H67": "Al52 1.68, Si65 1.80"}, "loewdin_charges_e": {"Al51": 0.04, "Al52": 0.14, "Si65": 0.42, "H67": -0.12, "mean of all atoms": 0.05}, "work_function_eV": 4.33, "dipole_e_Å": -0.13}, {"state": "the path's end", "is": "a minimum", "energy_eV": 0.17, "lengths_Å": {"Si65–H67": 3.08, "Si65–Al51": 2.5, "H67–Al52": 1.62}, "stiff_vibrations_per_cm": [1745, 2145, 2164, 2175], "bonded_neighbours_Å": {"Al51": "Si65 2.50, 9 Al at 2.82 to 2.96", "Al52": "H67 1.62, 9 Al at 2.82 to 3.03", "Si65": "H69 1.49, H68 1.49, H66 1.50, Al51 2.50", "H67": "Al52 1.62"}, "loewdin_charges_e": {"Al51": -0.05, "Al52": 0.06, "Si65": 0.33, "H67": -0.13, "mean of all atoms": 0.05}, "work_function_eV": 4.55, "dipole_e_Å": -0.26}]}, "structures": {"about": "Positions in Å of the reacting groups and the atoms that hold them, with the vacuum along +z. The slab is periodic in its plane, so two bonded atoms may be printed a cell apart. The minima and saddles are r²SCAN+rVV10's.", "the path's start": "Al51 2.82 1.63 12.89; Al52 1.41 4.07 12.90; Si65 1.44 0.84 16.68; H66 2.07 -0.40 16.17; H67 2.20 2.01 16.19; H68 1.46 0.82 18.17; H69 0.04 0.92 16.20", "the saddle": "Al51 2.83 1.62 12.92; Al52 1.40 4.06 13.03; Si65 2.44 2.72 15.28; H66 3.32 1.47 15.44; H67 1.41 4.08 14.71; H68 3.30 3.75 15.92; H69 1.26 2.34 16.11", "the path's end": "Al51 2.84 1.60 13.08; Al52 1.39 4.09 13.17; Si65 2.89 1.52 15.58; H66 3.55 0.27 16.06; H67 1.39 4.09 14.79; H68 3.66 2.66 16.15; H69 1.53 1.54 16.18"}, "notes_on_the_results": {"doubts": ["Intermediate 1 lies 0.57 eV above the path's start. No path up to it was converged, so a higher saddle may lie there.", "One of the potential's lowest adsorbed complexes reacted as DFT relaxed it, by this step or another, so there may be a way with no barrier, or a deeper well before the saddle."]}, "run_times": ["search for the step's paths with the learned potential PET-MAD and D3(BJ) (69 atoms): 2,063 s on 16 vCPUs (AMD EPYC).", "first guesses at the step's saddles with the learned potential PET-MAD and D3(BJ) (69 atoms): 262 s on 16 vCPUs (AMD EPYC).", "searches for saddles and their ends with a learned potential, and not DFT, 3 runs (69 atoms): 17 to 74 s each on one shared H100.", "turning groups about their bonds, with no energies: 3 s on 4 vCPUs (AMD EPYC).", "relaxations with a learned potential, and not DFT, 2 runs (69 atoms): 11 to 43 s each on one shared H100.", "checks of the proposed structures with the learned potential PET-MAD and D3(BJ), 2 runs (69 atoms): 26 to 83 s each on 8 vCPUs (AMD EPYC).", "r²SCAN+rVV10 relaxation in our DFT code, with the learned potential PET-MAD choosing the steps, 9 runs (64 to 69 atoms): 28 to 318 s each on 16 vCPUs (AMD EPYC, Intel Xeon).", "r²SCAN+rVV10 single point in our DFT code, with a search for lower electronic states, 13 runs (64 to 69 atoms): 92 to 349 s each on 16 vCPUs (AMD EPYC, AMD EPYC 9755, Intel Xeon, Intel Xeon 6975P-C).", "r²SCAN+rVV10 relaxation of a molecule in our DFT code, with the learned potential PET-MAD choosing the steps (5 atoms): 16 s on 8 vCPUs (AMD EPYC).", "r²SCAN+rVV10 single point of a molecule in our DFT code, with a search for lower electronic states (5 atoms): 19 s on 8 vCPUs (AMD EPYC).", "r²SCAN+rVV10 search for saddles and their ends in our DFT code, with the learned potential PET-MAD choosing the steps (69 atoms): 3,662 s on 16 vCPUs (Intel Xeon).", "search for the lowest product with the learned potential PET-MAD and D3(BJ) (69 atoms): 156 s on 16 vCPUs (Intel Xeon).", "rev-vdW-DF2 single point of a molecule in our DFT code, with a search for lower electronic states (5 atoms): 16 s on 8 vCPUs (AMD EPYC).", "RPBE single point of a molecule in our DFT code, with a search for lower electronic states (5 atoms): 9 s on 8 vCPUs (AMD EPYC).", "rev-vdW-DF2 single point in our DFT code, with a search for lower electronic states (64 atoms): 70 s on 16 vCPUs (AMD EPYC).", "RPBE single point in our DFT code, with a search for lower electronic states (64 atoms): 71 s on 16 vCPUs (AMD EPYC).", "rev-vdW-DF2 single points on 3 structures in our DFT code, with a search for lower electronic states (69 atoms): 679 s on 16 vCPUs (Intel Xeon).", "RPBE single points on 3 structures in our DFT code, with a search for lower electronic states (69 atoms): 700 s on 16 vCPUs (Intel Xeon).", "r²SCAN+rVV10 force constants by finite differences in our DFT code, 4 runs (64 to 69 atoms): 107 to 734 s each on 16 vCPUs (AMD EPYC, Intel Xeon).", "r²SCAN+rVV10 force constants by finite differences in our DFT code (5 atoms): 67 s on 8 vCPUs (AMD EPYC)."]}